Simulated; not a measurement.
{"material": "amorphous Nb₅₁Ti₄₉ oxide", "family": "optical oxide films and glasses", "design": {"base": "Ti", "second": "Nb", "second_percent": 51, "third": null, "third_percent": 0, "fourth": null, "fourth_percent": 0}, "nominal_atomic_percent": {"Nb": 15.67, "O": 69.28, "Ti": 15.05}, "method": "One cell of this glass, which learned potentials quenched from the melt and DFT then relaxed. One cell's values scatter about the glass's. Springs kept the hot anions from pairing. So fast a quench leaves more disorder than a real glass has, and the composition may really crystallise or unmix. VASP then calculated the cells in r²SCAN+rVV10 at one k-point, without spin. A cell counts as relaxed if no force is over 0.15 eV/Å. A learned potential proposes how the ions follow a strain or a field, and directions in which it slides are pinned. That can leave one cell's modulus a fifth too high. The moduli are Voigt's averages, an upper bound. Neighbours are counted within 1.32 times the cation's usual distance to its three nearest anions, and their means are over the cations. The mean bond length averages each kind of bond's median. The formation energy is from the elements' crystals and molecules, whose runs had their own cutoff and k-meshes, with no correction. The electrons' responses are plain r²SCAN's. The spectrum is of independent electrons on a finer mesh, with the empty bands raised by HSE06's shift. Tauc's line is fitted where α is 30,000 to 200,000 per cm, and no gap is given where it ends well below the cells' lowest transitions. The index is at 633 nm, from ε∞ in a finite field, with that spectrum's dispersion.", "check_against_measurements": {"summary": "Against measurements on dense films and bulk glasses of oxides and oxynitrides, this method's mean error, and its root-mean-square error in a change, were: density 1% low and 5% (45 cases); Young's modulus 18% low and 21% (29 cases); index 1% high and 3% (34 cases); dielectric constant κ 3% low and 37% (76 cases); Tauc gap 13% low and 23% (31 cases, and 1 with no value). Over amorphous materials of all sorts, they were 1% high and 2% for 50 bond lengths, and 1% high and 13% for 53 coordination numbers. No formation energy or thermal conductivity was compared.", "properties": {"density": {"bar": "met", "least_change_taken_as_resolved": "12%"}, "Young's modulus": {"bar": "missed, with an error in a change of 21% (23% among films), against a bar of 11% and 64% for predicting no change", "least_change_taken_as_resolved": "26%"}, "refractive index": {"bar": "missed, with an error in a change of 4.1% among films, against a bar of 3.5% and 19% for predicting no change", "least_change_taken_as_resolved": "7%"}, "dielectric constant κ": {"bar": "missed, with an error in a change of 37% (45% among films), against a bar of 15% and 90% for predicting no change", "least_change_taken_as_resolved": "57%"}, "Tauc gap": {"bar": "missed, with an error in a change of 23%, against a bar of 9% and 39% for predicting no change", "least_change_taken_as_resolved": "26%"}, "mean bond length": {"bar": "missed, with an error in a change of 2.7% among films, against a bar of 2% and 22% for predicting no change", "least_change_taken_as_resolved": "4%"}, "mean coordination number": {"bar": "missed, with an error in a change of 13% (15% among films), against a bar of 10% and 69% for predicting no change", "least_change_taken_as_resolved": "17%"}}}, "atoms_in_the_cell": {"Nb": 16, "O": 70, "Ti": 15}, "density_g_per_cm3": 4.162, "youngs_modulus_gpa": 88.729, "mean_coordination": 5.71, "mean_bond_length_angstrom": 1.968, "formation_energy_ev_per_atom": -3.038, "static_dielectric_constant": 23.811, "refractive_index": 2.279, "tauc_gap_ev": 4.166, "bulk_modulus_gpa": 70.172, "shear_modulus_gpa": 34.411, "electronic_dielectric_constant": 4.903, "hse06_gap_between_levels_at_gamma_ev": 4.224, "failures": [], "structure_from_the_learned_potential": {"cubic_cell_side_angstrom": 10.943, "positions_angstrom": {"Nb": [[5.293, 8.922, 2.268], [0.762, 1.86, 10.185], [1.701, 4.375, 1.181], [5.869, 10.323, 8.178], [10.014, 4.883, 10.121], [7.473, 3.364, 0.607], [1.446, 1.161, 5.913], [6.783, 4.322, 4.475], [9.84, 10.115, 7.158], [7.26, 0.178, 0.356], [0.595, 7.288, 2.09], [4.134, 7.781, 7.621], [8.703, 1.667, 5.146], [9.39, 4.604, 2.684], [2.846, 0.471, 3.067], [7.007, 9.338, 5.417]], "O": [[5.797, 8.514, 6.89], [0.121, 5.803, 0.893], [10.472, 8.777, 1.973], [3.389, 9.524, 3.034], [7.693, 3.39, 2.515], [3.649, 7.167, 4.29], [9.504, 3.735, 0.706], [5.747, 0.089, 6.281], [2.775, 5.564, 10.9], [7.897, 10.913, 4.717], [3.61, 4.558, 5.01], [8.027, 5.539, 1.489], [3.228, 7.346, 9.343], [1.814, 1.967, 4.037], [3.171, 1.45, 6.622], [8.005, 6.87, 7.935], [0.648, 6.288, 8.934], [2.012, 5.852, 2.607], [4.416, 6.788, 1.765], [10.308, 6.69, 6.302], [6.152, 1.87, 1.042], [0.979, 4.046, 10.18], [5.307, 6.023, 8.094], [1.328, 2.412, 1.018], [4.971, 3.033, 7.035], [10.139, 6.371, 3.274], [5.646, 5.148, 3.193], [4.039, 2.81, 10.235], [1.892, 8.071, 0.95], [9.854, 4.766, 8.183], [8.153, 7.992, 4.873], [3.392, 3.894, 2.015], [6.005, 5.12, 5.887], [8.552, 3.329, 6.21], [9.574, 2.988, 3.899], [5.776, 4.303, 0.684], [9.19, 1.144, 6.953], [8.064, 1.729, 10.603], [3.0, 8.627, 6.412], [0.604, 0.079, 7.225], [0.32, 3.906, 2.626], [4.446, 8.981, 0.529], [4.32, 9.443, 8.663], [0.223, 0.128, 10.685], [7.843, 9.899, 7.27], [6.63, 2.383, 4.859], [2.136, 1.519, 9.061], [3.627, 1.133, 1.539], [10.165, 8.743, 8.366], [9.761, 1.166, 2.032], [2.061, 10.525, 4.903], [8.353, 5.226, 4.269], [5.625, 9.165, 4.236], [0.964, 7.939, 4.065], [2.999, 6.2, 7.184], [9.328, 6.555, 10.033], [10.207, 2.416, 9.193], [1.03, 0.168, 2.434], [0.509, 2.779, 6.57], [6.734, 7.769, 2.175], [10.183, 9.296, 5.598], [6.287, 6.774, 10.546], [4.29, 1.204, 4.141], [7.795, 4.432, 9.814], [6.822, 10.097, 9.814], [3.038, 4.035, 8.17], [10.515, 0.995, 4.723], [6.202, 10.46, 1.879], [8.703, 10.149, 0.792], [5.215, 1.032, 8.661]], "Ti": [[2.565, 8.664, 4.623], [3.767, 2.319, 8.467], [2.278, 5.638, 9.017], [0.102, 1.966, 3.086], [3.455, 7.486, 0.282], [5.025, 1.616, 5.696], [4.51, 2.735, 0.965], [9.828, 6.927, 8.131], [3.718, 5.594, 3.447], [9.901, 3.056, 7.432], [9.992, 7.532, 4.831], [6.317, 6.149, 1.356], [10.466, 10.573, 1.362], [6.905, 5.966, 9.056], [4.254, 4.778, 6.709]]}}, "structure_relaxed_by_dft": {"cubic_cell_side_angstrom": 10.987, "positions_angstrom": {"Nb": [[5.078, 8.628, 2.351], [0.703, 1.895, 10.228], [1.632, 4.407, 1.153], [5.958, 10.39, 8.237], [9.879, 4.891, 10.316], [7.528, 3.244, 0.68], [1.443, 1.171, 6.003], [6.824, 4.342, 4.415], [9.86, 10.157, 7.188], [7.133, 0.051, 0.557], [0.58, 7.343, 2.179], [4.282, 7.809, 7.599], [8.736, 1.729, 5.228], [9.483, 4.632, 2.692], [2.863, 0.587, 3.092], [7.018, 9.423, 5.409]], "O": [[5.943, 8.517, 6.918], [10.963, 5.719, 1.055], [10.55, 8.874, 2.136], [3.341, 9.703, 3.027], [7.712, 3.426, 2.584], [3.884, 7.421, 3.84], [9.545, 3.574, 0.817], [5.777, 0.058, 6.295], [2.644, 5.553, 10.84], [7.974, 0.015, 4.795], [3.621, 4.755, 4.914], [8.183, 5.527, 1.388], [3.346, 7.331, 9.311], [1.829, 2.007, 4.133], [3.193, 1.432, 6.68], [8.083, 6.769, 8.017], [0.809, 6.467, 8.643], [2.019, 5.915, 2.564], [4.466, 6.676, 1.531], [10.257, 6.683, 6.306], [6.128, 1.838, 1.239], [0.765, 4.083, 10.243], [5.353, 6.013, 8.07], [1.383, 2.483, 0.974], [4.973, 3.072, 7.014], [10.194, 6.406, 3.331], [5.672, 5.134, 3.124], [4.133, 2.808, 10.242], [1.721, 7.985, 0.816], [9.965, 4.79, 8.353], [8.175, 8.05, 4.886], [3.401, 3.99, 1.954], [6.003, 5.155, 5.823], [8.618, 3.393, 6.296], [9.609, 3.046, 3.976], [5.863, 4.27, 0.65], [9.218, 1.173, 6.997], [7.984, 1.634, 10.754], [3.247, 8.619, 6.281], [0.58, 0.099, 7.296], [0.361, 3.892, 2.711], [4.254, 8.935, 0.613], [4.395, 9.463, 8.635], [0.158, 0.196, 10.828], [7.884, 9.991, 7.349], [6.687, 2.426, 4.941], [2.114, 1.609, 9.114], [3.597, 1.228, 1.545], [10.177, 8.775, 8.38], [9.764, 1.2, 2.161], [2.053, 10.567, 4.959], [8.372, 5.278, 4.241], [5.69, 9.263, 4.213], [1.058, 7.941, 4.094], [3.104, 6.254, 7.109], [9.577, 6.66, 10.099], [10.17, 2.319, 9.218], [1.025, 0.267, 2.477], [0.541, 2.798, 6.669], [6.681, 7.667, 2.246], [10.258, 9.349, 5.623], [6.463, 6.778, 10.518], [4.321, 1.277, 4.179], [7.901, 4.385, 9.909], [6.773, 10.146, 9.944], [3.051, 4.065, 8.146], [10.58, 1.038, 4.818], [5.98, 10.263, 1.851], [8.654, 10.184, 1.012], [5.237, 1.052, 8.619]], "Ti": [[2.609, 8.796, 4.576], [3.768, 2.344, 8.489], [2.331, 5.688, 8.905], [0.095, 1.982, 3.215], [3.337, 7.452, 0.18], [5.065, 1.61, 5.752], [4.535, 2.778, 0.966], [9.975, 6.928, 8.189], [3.767, 5.626, 3.302], [9.966, 3.104, 7.52], [9.975, 7.588, 4.875], [6.433, 6.13, 1.251], [10.456, 10.671, 1.464], [6.949, 5.885, 9.027], [4.299, 4.825, 6.648]]}}, "run_times": ["melt and quench on the learned potential PET-MAD-S 1.6 (with VASP's single points, to correct its pressure), 6 runs (101 to 104 atoms): 4,523 to 9,401 s each on 4 vCPUs (AMD EPYC, Intel Xeon).", "r²SCAN+rVV10 relaxation in VASP, 6 runs (101 to 104 atoms): 862 to 3,298 s each on 16 vCPUs (AMD EPYC, Intel Xeon).", "r²SCAN response to a field in VASP, 4 runs (101 to 104 atoms): 2,591 to 4,402 s each on 16 vCPUs (AMD EPYC).", "r²SCAN+rVV10 force constants in VASP, 4 runs (101 to 104 atoms): 786 to 1,187 s each on 16 vCPUs (AMD EPYC).", "r²SCAN+rVV10 elastic constants in VASP, 6 runs (101 to 104 atoms): 1,039 to 4,014 s each on 16 vCPUs (AMD EPYC, Intel Xeon).", "HSE06 levels in VASP, 4 runs (101 to 104 atoms): 226 to 359 s each on 16 vCPUs (AMD EPYC).", "r²SCAN optical spectrum in VASP, 4 runs (101 to 104 atoms): 888 to 1,083 s each on 16 vCPUs (AMD EPYC, Intel Xeon)."]}